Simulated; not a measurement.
{"material": "amorphous SiO₂/largely crystalline HfO₂ with an oxide layer of 75% Tb and 25% Y", "family": "dipole layers between amorphous silica and largely crystalline hafnia", "design": {"dopant": "Tb", "codopant": "Y", "share": 25}, "added_cations_1e14_per_cm2": {"Tb": 5.44, "Y": 1.81}, "method": "Learned potentials made this structure. NEP89 quenched the two films, and PET-MAD relaxed them, and then, with every mass set to 25 u, melted the middle of the stack at 5000 K, held it at 3200 K for 4.5 ps, cooled it to 1400 K in 9 ps and then to 100 K, and relaxed it. r²SCAN in our DFT code at 500 eV (PAW, Γ point, dipole correction) then relaxed it for up to 12 steps, towards 0.12 eV/Å. Atoms tagged 0 stayed where the potentials put them, and those tagged 2 moved as one body. The undoped stacks' and crystalline oxides' values were calculated beforehand in our DFT code, with the same PAW files. A threshold shift is the vacuum step of a blank, which is the same stack with a layer of HfO₂, less this stack's. The learned potential is poor for open 4f shells, so it melted Y in place of Tb, and only the DFT relaxation tells the two apart. There Tb is trivalent, with its 4f electrons held in the core, so their levels are left out of the gap.", "check_against_measurements": "This method missed its check: for six elements, differences between mean shifts were 0.32 V off, where 0.25 was allowed and predicting no change gives 0.44. That supports a large change's direction, and not its size. The other quantities are unchecked. No measured shift was compared for Tb. Measured with Y alone, in other stacks: −0.14 V for 0.1 nm of its oxide, and −0.22 V for 0.7 nm (Zheng et al., IEEE Transactions on Electron Devices, 2022).", "limits": "There is no silicon channel, gate metal or fixed charge, and the layer was put at the interface by hand. The potentials have no explicit long-range electrostatics. PET-MAD's energies favour large dipoles more than r²SCAN's do, so it probably exaggerates differences between layers. The slab's free faces can set its gap. The melt's height is fixed by an assumed volume for each oxide, which the added thickness mostly repeats.", "note": "This is one small glass. Its step scatters from glass to glass by 0.6 to 1.2 V, depending on the layer, so only the mean of many is a prediction. A state's shares are as our DFT code divides it among the atoms, and another division would give other shares.", "caution": "Some of these results are doubtful; see the notes after them.", "zero_of_the_shifts": "The blank only adds HfO₂ to HfO₂, which should shift nothing, yet its vacuum step lies 0.26 ± 0.05 V from that of the stack with no layer, for an unknown cause. So the zero of these shifts is unsure by about that much, and those from the blank were mostly more negative than the measured ones.", "threshold_shift_of_all_cells_V": {"mean": -0.45, "standard_error": 0.07, "cells": 126, "mean_from_the_stack_with_no_layer": -0.193}, "r2SCAN": {"vacuum_step_hafnia_less_silica_eV": -1.189, "slab_gap_eV": 4.33, "highest_filled_state_shares": {"O": 0.95, "Si": 0.01, "Hf": 0.02, "Tb": 0.01, "Y": 0.01}, "lowest_empty_state_shares": {"O": 0.4, "Si": 0.0, "Hf": 0.6, "Tb": 0.0, "Y": 0.0}, "threshold_shift_V": 0.415, "largest_force_left_eV_per_angstrom": 0.282, "dopants": {"Tb": {"effective_coordination_number": 5.56, "oxygen_bond_angstrom": 2.293, "share_of_its_oxygens_on_Si": 0.48, "share_of_its_oxygens_on_Hf": 0.59}, "Y": {"effective_coordination_number": 5.62, "oxygen_bond_angstrom": 2.281, "share_of_its_oxygens_on_Si": 0.09, "share_of_its_oxygens_on_Hf": 0.73}}, "Si_O_Si_bridges": 42, "oxygens_on_one_Si": 12, "O_O_bonds": 0}, "structure_from_the_learned_potentials": {"cell_angstrom": [10.5, 10.5, 29.0], "elements": "O O O O O O Si O O O O Si O Si O O O O O O Si Si O O O Si O O Si Si O O Si O O O Si Si O O O Si O Si O Si O O O O O Si Si Si O O Si Si O Si O Si O Si O O O Si O O O Si O O O Hf O O O Hf Hf Hf O O O Hf Hf O O O O O O O O O O O Hf O O Hf O Hf O Hf O O Hf Hf O O Hf O O Hf Hf Hf O O O O O Hf Hf Hf O O O O O O Hf O O O Hf Hf O O Hf Hf O O O O Tb Y O O O O O Tb Tb Tb O O Tb Y O O Tb O", "tags": "10001101011011010100010001101011110100110100101110011000110110110010001012112222121121221212222111111221211221212112211222212111121221121112221211111111111111111111", "positions_angstrom": [[1.694, 3.556, 13.883], [0.661, 9.747, 8.112], [6.392, 0.08, 5.847], [7.056, 6.276, 7.737], [9.25, 1.746, 11.887], [6.652, 4.804, 9.894], [3.548, 4.322, 8.359], [9.866, 0.989, 14.339], [1.014, 5.761, 5.489], [1.691, 9.238, 10.609], [7.567, 9.55, 10.875], [2.032, 4.522, 5.788], [9.922, 5.295, 12.93], [7.352, 8.69, 9.566], [0.21, 8.219, 5.994], [8.986, 2.342, 9.474], [8.786, 9.761, 6.837], [3.621, 5.372, 9.582], [6.623, 9.384, 8.262], [3.448, 2.837, 9.006], [7.683, 5.137, 8.668], [2.736, 8.799, 11.793], [4.848, 4.446, 7.39], [6.923, 8.059, 5.912], [3.56, 4.6, 5.136], [9.808, 6.888, 9.28], [5.232, 5.759, 11.755], [0.083, 6.417, 7.901], [1.522, 10.301, 9.404], [8.781, 2.547, 7.862], [6.392, 7.426, 10.02], [2.812, 2.156, 11.953], [3.36, 0.973, 12.944], [8.342, 8.052, 15.164], [0.452, 0.403, 5.734], [0.649, 3.347, 11.187], [10.4, 6.648, 6.291], [6.131, 1.59, 6.415], [2.703, 4.952, 12.043], [0.069, 6.408, 15.358], [1.228, 3.154, 5.339], [1.898, 3.473, 12.261], [7.602, 1.926, 6.974], [0.953, 1.858, 6.3], [10.445, 7.018, 10.793], [5.069, 4.354, 5.783], [8.871, 5.637, 9.637], [3.415, 7.45, 11.186], [4.477, 1.642, 13.913], [2.431, 1.623, 6.91], [10.278, 2.245, 7.354], [8.715, 1.594, 13.392], [10.158, 2.143, 10.623], [3.51, 1.493, 8.102], [5.62, 2.829, 5.463], [5.017, 1.381, 7.568], [9.929, 7.871, 14.881], [6.586, 6.104, 10.923], [8.871, 6.285, 5.804], [3.713, 5.872, 11.119], [0.68, 1.038, 10.022], [7.275, 6.494, 6.146], [7.835, 6.566, 11.968], [9.573, 6.598, 12.127], [2.263, 4.556, 7.4], [8.531, 4.134, 7.73], [8.83, 8.149, 9.021], [10.399, 9.663, 6.667], [6.222, 5.468, 5.391], [3.064, 0.186, 8.911], [9.758, 7.904, 13.161], [7.186, 9.444, 6.726], [9.272, 1.555, 18.204], [3.97, 10.181, 23.851], [9.228, 9.553, 18.152], [9.21, 8.053, 19.692], [9.206, 2.534, 21.85], [7.466, 7.741, 23.806], [7.472, 10.183, 23.854], [5.717, 3.782, 23.434], [5.545, 2.654, 19.725], [7.468, 1.123, 22.329], [7.471, 1.654, 20.078], [7.66, 0.968, 16.373], [3.967, 2.488, 23.801], [7.472, 0.239, 18.303], [3.972, 6.368, 22.328], [9.219, 0.004, 22.04], [3.785, 3.846, 19.712], [3.966, 4.931, 23.859], [8.318, 2.925, 14.279], [2.212, 2.528, 21.849], [0.472, 4.928, 23.864], [9.214, 7.782, 21.848], [5.721, 0.005, 22.037], [5.62, 1.359, 18.212], [7.329, 9.22, 19.78], [5.988, 4.176, 18.529], [2.175, 7.915, 19.639], [7.394, 6.616, 20.153], [8.732, 4.332, 18.951], [5.721, 9.033, 23.426], [5.715, 2.531, 21.846], [2.301, 2.569, 19.756], [7.467, 4.933, 23.863], [9.425, 2.739, 19.773], [2.842, 4.372, 16.354], [0.462, 2.486, 23.804], [9.216, 3.783, 23.438], [5.693, 7.975, 19.77], [5.72, 5.252, 22.044], [4.059, 9.125, 19.6], [7.469, 6.371, 22.334], [3.974, 6.652, 20.192], [3.45, 7.422, 15.509], [2.223, 9.03, 23.427], [0.473, 6.365, 22.331], [9.435, 1.917, 16.068], [0.702, 1.085, 16.574], [2.228, 7.777, 21.842], [7.461, 2.49, 23.807], [3.976, 7.739, 23.799], [9.22, 5.256, 22.052], [0.456, 0.044, 18.381], [3.969, 1.119, 22.326], [2.439, 9.153, 15.107], [0.372, 6.62, 20.168], [0.484, 9.102, 19.909], [0.545, 1.279, 20.131], [0.477, 7.736, 23.798], [3.978, 1.283, 20.226], [2.22, 5.25, 22.041], [9.22, 9.034, 23.432], [9.929, 3.861, 16.372], [9.055, 6.852, 18.087], [0.47, 10.177, 23.857], [7.377, 5.601, 18.229], [3.995, 0.039, 18.14], [2.104, 6.567, 18.174], [2.217, 0.002, 22.038], [0.468, 1.118, 22.331], [2.218, 3.782, 23.434], [5.965, 9.508, 17.386], [5.722, 7.78, 21.842], [5.887, 9.01, 14.293], [3.709, 10.119, 12.057], [2.442, 2.128, 15.685], [3.937, 5.367, 18.15], [5.656, 6.862, 18.06], [7.434, 0.599, 13.428], [2.14, 9.439, 18.015], [2.696, 1.665, 18.022], [2.238, 0.481, 14.03], [2.184, 5.676, 14.771], [7.59, 9.014, 12.949], [5.893, 0.507, 15.118], [0.727, 3.73, 19.345], [2.191, 8.337, 13.248], [8.835, 4.945, 14.844], [6.166, 7.738, 15.989], [7.204, 5.695, 16.2], [3.746, 0.05, 16.106], [0.215, 5.424, 18.048], [0.506, 8.913, 15.454]]}, "structure_after_r2SCAN": {"cell_angstrom": [10.5, 10.5, 29.0], "elements": "O O O O O O Si O O O O Si O Si O O O O O O Si Si O O O Si O O Si Si O O Si O O O Si Si O O O Si O Si O Si O O O O O Si Si Si O O Si Si O Si O Si O Si O O O Si O O O Si O O O Hf O O O Hf Hf Hf O O O Hf Hf O O O O O O O O O O O Hf O O Hf O Hf O Hf O O Hf Hf O O Hf O O Hf Hf Hf O O O O O Hf Hf Hf O O O O O O Hf O O O Hf Hf O O Hf Hf O O O O Tb Y O O O O O Tb Tb Tb O O Tb Y O O Tb O", "tags": "10001101011011010100010001101011110100110100101110011000110110110010001012112222121121221212222111111221211221212112211222212111121221121112221211111111111111111111", "positions_angstrom": [[1.366, 3.459, 13.584], [0.661, 9.747, 8.112], [6.392, 0.08, 5.847], [7.056, 6.276, 7.737], [9.23, 1.797, 11.814], [6.642, 4.766, 9.868], [3.548, 4.322, 8.359], [8.894, 0.454, 13.966], [1.014, 5.761, 5.489], [1.642, 9.167, 10.528], [7.686, 9.507, 10.846], [2.032, 4.522, 5.788], [10.163, 5.38, 12.882], [7.374, 8.671, 9.551], [0.21, 8.219, 5.994], [8.87, 2.252, 9.432], [8.786, 9.761, 6.837], [3.628, 5.403, 9.548], [6.623, 9.384, 8.262], [3.448, 2.837, 9.006], [7.683, 5.137, 8.668], [2.563, 8.702, 11.788], [4.848, 4.446, 7.39], [6.923, 8.059, 5.912], [3.56, 4.6, 5.136], [9.791, 6.891, 9.253], [5.204, 5.702, 11.741], [0.083, 6.417, 7.901], [1.517, 10.289, 9.383], [8.781, 2.547, 7.862], [6.451, 7.396, 10.08], [2.5, 2.039, 11.69], [2.906, 0.92, 12.804], [7.974, 7.966, 15.018], [0.452, 0.403, 5.734], [0.514, 3.426, 10.886], [10.4, 6.648, 6.291], [6.131, 1.59, 6.415], [2.634, 4.868, 11.929], [-0.332, 6.316, 15.308], [1.228, 3.154, 5.339], [1.715, 3.437, 12.005], [7.602, 1.926, 6.974], [0.953, 1.858, 6.3], [10.4, 7.085, 10.761], [5.069, 4.354, 5.783], [8.87, 5.634, 9.633], [3.37, 7.399, 11.238], [3.841, 1.79, 13.824], [2.431, 1.623, 6.91], [10.278, 2.245, 7.354], [8.167, 1.55, 12.975], [10.088, 2.113, 10.504], [3.51, 1.493, 8.102], [5.62, 2.829, 5.463], [5.017, 1.381, 7.568], [9.563, 7.795, 14.869], [6.584, 6.033, 10.931], [8.871, 6.285, 5.804], [3.69, 5.836, 11.1], [0.617, 0.991, 9.982], [7.275, 6.494, 6.146], [7.853, 6.283, 12.006], [9.563, 6.611, 12.088], [2.263, 4.556, 7.4], [8.531, 4.134, 7.73], [8.804, 8.115, 8.924], [10.399, 9.663, 6.667], [6.222, 5.468, 5.391], [3.064, 0.186, 8.911], [9.573, 7.88, 13.148], [7.186, 9.444, 6.726], [8.845, 1.405, 17.744], [3.522, 10.015, 23.361], [8.76, 9.428, 17.708], [8.782, 7.909, 19.229], [8.758, 2.368, 21.359], [7.018, 7.574, 23.315], [7.024, 10.017, 23.364], [5.269, 3.616, 22.943], [5.098, 2.537, 19.234], [7.02, 0.957, 21.838], [7.021, 1.488, 19.607], [7.15, 0.822, 16.029], [3.519, 2.322, 23.31], [7.028, 0.081, 17.967], [3.524, 6.202, 21.838], [8.771, -0.162, 21.55], [3.334, 3.675, 19.209], [3.518, 4.765, 23.369], [8.018, 2.845, 13.942], [1.764, 2.362, 21.358], [0.024, 4.762, 23.373], [8.766, 7.616, 21.358], [5.273, -0.161, 21.546], [5.167, 1.253, 17.726], [6.972, 9.086, 19.46], [5.546, 4.034, 18.038], [1.764, 7.767, 19.188], [6.932, 6.478, 19.664], [8.259, 4.187, 18.55], [5.273, 8.867, 22.936], [5.267, 2.365, 21.355], [1.83, 2.422, 19.293], [7.019, 4.766, 23.373], [8.996, 2.6, 19.304], [2.265, 4.327, 16.029], [0.014, 2.32, 23.314], [8.768, 3.616, 22.948], [5.28, 7.889, 19.258], [5.272, 5.086, 21.554], [3.547, 8.978, 19.276], [7.021, 6.205, 21.843], [3.544, 6.491, 19.701], [3.207, 7.344, 15.266], [1.774, 8.864, 22.936], [0.025, 6.199, 21.841], [8.916, 1.761, 15.664], [0.2, 0.999, 16.041], [1.78, 7.611, 21.351], [7.013, 2.323, 23.316], [3.528, 7.572, 23.309], [8.772, 5.089, 21.561], [0.028, -0.12, 17.837], [3.52, 0.953, 21.836], [2.098, 9.065, 15.039], [-0.068, 6.473, 19.701], [0.087, 8.96, 19.35], [0.106, 1.102, 19.636], [0.029, 7.57, 23.308], [3.541, 1.126, 19.733], [1.772, 5.084, 21.551], [8.772, 8.868, 22.941], [9.409, 3.713, 16.001], [8.61, 6.715, 17.638], [0.022, 10.011, 23.367], [6.94, 5.461, 17.763], [3.585, -0.105, 17.83], [1.681, 6.478, 17.714], [1.769, -0.164, 21.547], [0.02, 0.952, 21.84], [1.77, 3.615, 22.944], [5.456, 9.249, 17.362], [5.273, 7.614, 21.351], [5.69, 9.077, 14.041], [3.492, 10.044, 12.111], [2.025, 2.128, 15.379], [3.504, 5.262, 17.712], [5.234, 6.692, 17.61], [6.724, 0.875, 12.762], [1.786, 9.294, 17.437], [2.168, 1.454, 17.595], [1.746, 0.366, 13.803], [1.675, 5.632, 14.351], [7.594, 9.242, 12.982], [5.442, 0.595, 14.69], [0.274, 3.585, 18.914], [1.867, 8.185, 13.153], [8.458, 4.919, 14.477], [5.597, 7.601, 15.576], [6.746, 5.578, 15.723], [3.494, -0.105, 15.753], [-0.187, 5.302, 17.589], [0.129, 8.835, 15.446]]}, "notes_on_the_results": {"known_limit": "Where our DFT code holds a lanthanide's 4f shell in the core, it uses pslibrary's PAW files with an added f projector. That projector was set by agreement with VASP, so a repeat in VASP isn't wholly independent. "}, "run_times": ["melt and quench of 2 cells with the learned potential PET-MAD, 64 runs (164 atoms): 2,499 to 4,549 s each on 4 vCPUs (AMD EPYC, Intel Xeon).", "r²SCAN relaxation in our DFT code, 127 runs (164 atoms): 147 to 1,082 s each on 16 vCPUs (AMD EPYC, Intel Xeon).", "HSE06 single point in our DFT code, 4 runs (164 atoms): 562 to 1,181 s each on 16 vCPUs (AMD EPYC, Intel Xeon)."]}